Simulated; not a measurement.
{"formula": "Ca(OH)Cl", "space_group": "P6_3mc", "property": "surface energy and band edges", "of": {"face": "(1 0 -1 1)", "terminations": ["O, with H (out of CaH) at 0.31 Å, Ca at 0.85 Å, Cl at 1.32 Å, Cl (out of HCl) at 1.85 Å and O at 3.17 Å beneath it as cut", "H (out of HCl), with O at 0.31 Å, Ca (out of CaH) at 1.58 Å and HCl at 3.19 Å beneath it as cut"]}, "method": {"name": "r²SCAN on a slab", "program": "dft"}, "notes": ["The cut isn't flat, but goes round some atoms.", "The cut breaks 7.5 Ca–Cl (2.87 to 3.10 Å) and 5.0 Ca–O (2.33 Å) bonds per nm², besides 12.5 H–Cl (2.68 Å) contacts, for the two new faces together.", "The slab's two sides differ, so its energy and stress are their means, and any pair of numbers is in the order of the terminations.", "The slab is bare and stoichiometric. A learned potential (PET-OMat) chose its cut.", "The remaining notes are on the crystal's structure and ground state.", "The gap in r²SCAN is typically 20 to 30% too narrow, by our tests."], "caution": "Some of these results are doubtful; see the notes after them.", "structure": {"cell": {"a": 3.866, "c": 9.81}, "sites": [["Ca", "2b", "1/3", "2/3", 0], ["O", "2a", 0, 0, 0.0667], ["H", "2a", 0, 0, 0.1652], ["Cl", "2b", "1/3", "2/3", 0.3164]], "relaxed_in": "r²SCAN", "starting_structure": "a calculated one from the Materials Project", "slab": {"atoms": 48, "thickness_A": 19.0, "surface_cell": {"a": 3.87, "b": 10.54, "gamma": 79.4}}}, "values": {"mean_surface_energy_J_per_m2": null, "ionisation_energy_eV": null, "electron_affinity_eV": null}, "ground_state": {"method": "r²SCAN", "program": "dft", "energy_above_hull_meV_per_atom": 0, "magnetic_order": "none"}, "notes_on_the_results": {"notes": ["As cut, the slab has an electric field inside, from a polar cut or from charge that passes between its sides, and it wasn't relaxed. Another termination of this face needn't have one. Such a field tilts a slab's levels, and makes its energy depend on its thickness. So its figures are unreliable, and none is given as a value."], "on_the_method": {"known_error": "None applies, since it gives no value."}}, "run_times": {"this_property": ["The learned potential PET-OMat, first guess at the structure, which DFT may not use (8 atoms): 7 s on 4 vCPUs (AMD EPYC).", "The learned potential PET-OMat, screening and relaxations of candidate slabs, 5 runs (at most 128 atoms): from 70 s (1 face) to 13 min (13 faces) on 16 vCPUs (AMD EPYC), summing to 24 min.", "r²SCAN relaxation in a fixed cell, 4 runs (cell with vacuum): from 20 s (48 atoms, 6 k-points, 5 steps) to 54 s (48 atoms, 10 k-points, 6 steps) on 16 vCPUs (Intel Xeon), summing to 2.5 min.", "r²SCAN single point, 10 runs: from 11 s (8 atoms, 117 k-points) to 2.2 min (8 atoms, 1,680 k-points) on 4 vCPUs (Intel Xeon), summing to 8.1 min.", "r²SCAN single point, 14 runs: from 25 s (48 atoms, 9 k-points, cell with vacuum) to 9.0 min (88 atoms, 42 k-points, cell with vacuum) on 16 vCPUs, summing to 40 min.", "r²SCAN single point with band energies, 2 runs (cell with vacuum): 85 s (48 atoms, 18 k-points, bands at 21 k-points) and 93 s (72 atoms, 9 k-points, bands at 14 k-points) on 16 vCPUs (Intel Xeon).", "r²SCAN single point with band energies, 2 runs (8 atoms, bands at 1 k-point): 7 s (50 k-points) and 7 s (81 k-points) on 4 vCPUs (Intel Xeon).", "HSE06 single point with band energies (8 atoms, 50 k-points, bands at 1 k-point): 11 s on 16 vCPUs (Intel Xeon).", "HSE06 single point, 2 runs (cell with vacuum): 66 s (48 atoms, 4 k-points) and 72 s (32 atoms, 8 k-points) on 16 vCPUs (Intel Xeon).", "Together these used 20 vCPU-hours.", "These runs were for 7 cuts of its faces together."]}}